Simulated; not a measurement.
{"formula": "Bi(SeO3)Cl", "space_group": "P2_12_12_1", "property": "large polarons", "method": {"name": "r²SCAN, by Fröhlich's model and Feynman's solution of it, from the band masses, the Born charges and the vibrations at Γ", "program": "dft", "known_error": "In our tests on six simple semiconductors and halides, the electrons' coupling lay within 20% of the value that follows from measurements in five (listed by Devreese, arXiv:cond-mat/0004497) and was half of it in CuCl (whose measured phonon we took from memory), and holes, edges of d or f bands and compounds of Pb, Bi or Po weren't tested."}, "notes": ["Spin–orbit coupling is left out. Where an edge is made of the levels of Bi or Se, other than s levels, it can change that carrier's mass severalfold, and the other values change with the mass.", "Masses are in electron masses, at the polar phonons' energy from each band edge, and α is the Fröhlich coupling. The model leaves out short-range forces, which can trap a carrier whatever its α.", "Here k is in the reciprocal vectors of the cell that is given.", "The remaining notes are on the crystal's structure and ground state.", "With spin–orbit coupling a gap in r²SCAN is usually too narrow, so it needn't be nearer the real one than the gap without."], "structure": {"cell": {"a": 6.537, "b": 7.998, "c": 8.651}, "sites": [["Bi", "4a", 0.0347, 0.1947, 0.3274], ["Se", "4a", 0.1546, 0.0935, 0.9494], ["Cl", "4a", 0.2477, 0.5175, 0.8553], ["O", "4a", 0.1174, 0.8887, 0.3531], ["O", "4a", 0.1693, 0.8789, 0.9653], ["O", "4a", 0.2346, 0.1549, 0.1286]], "relaxed_in": "r²SCAN", "starting_structure": "a calculated one from the Materials Project"}, "values": {"electron_frohlich_coupling": null, "electron_polaron_binding_meV": null, "electron_polaron_mass_m_e": null, "hole_frohlich_coupling": 10.2, "hole_polaron_binding_meV": null, "hole_polaron_mass_m_e": null, "mean_longitudinal_polar_phonon_meV": 38}, "ground_state": {"method": "r²SCAN", "program": "dft", "energy_above_hull_meV_per_atom": 0, "magnetic_order": "none"}, "notes_on_the_results": {"notes": ["ε∞ is 4.08 and ε₀ is 20.5, and 1/ε∞ − 1/ε₀, as a mean over directions, is 0.192. The longitudinal polar modes that screen most lie between 17 and 93 meV. One mean stands for them only roughly.", "Electrons, at the zone-boundary point k = (0.5, 0.5, 0): the conductivity mass is 1.3, and α uses ⟨√m⟩² = 1.2, over 2 bands. Summed over the polar modes, α is 4.24, and with a mean phonon of 38 meV the length √(ħ/2mω) is 9.1 Å. The polaron is bound by 170 meV, and its mass is 4.3. With the band's anisotropy, the coupling adds to the polaron's mass, to first order, as α = 4.84 would in a round band. The bands' mixing, which is left out, would make the polaron heavier. By direction and band, the masses run from about 0.74 to 11 or more, so one mass stands for them only roughly. The band is no ellipsoid, and by a rough estimate its warping could change the polaron's mass by a tenth to a fifth. None of these numbers for the electrons counts as a value, since in r²SCAN another valley at a point near k = (0.01, 0.44, 0.27), or a flat stretch of the band, lies within 0.05 eV of their edge, and the model leaves that out.", "Holes, at Γ: the conductivity mass is 8.2, and α uses ⟨√m⟩² = 7.1. Summed over the polar modes, α is 10.19, and with a mean phonon of 38 meV the length √(ħ/2mω) is 3.8 Å. The polaron is bound by 524 meV, and its mass is 1200. With the band's anisotropy, the coupling adds to the polaron's mass, to first order, as α = 11.25 would in a round band. By direction and band, the masses run from about 4.2 to 18 or more, so one mass stands for them only roughly. The polaron's binding and mass count as no value, since so strongly coupled a carrier may well trap itself and hop, which a large polaron's model doesn't describe. Many carriers would lie further from the edge than the band was followed, so the conductivity mass and the polaron's mass are rough.", "Each band within 0.12 eV of an edge is calculated out to 0.4 Å⁻¹ from it, and interpolated smoothly between the calculated directions. The conductivity mass is from the carriers' mean squared speed in those bands, by Boltzmann's weights. Their kT is set to two fifths of the phonons' energy, so that a parabolic band's current would be carried at that energy.", "For the coupling and the range of masses, a band is taken as a parabola in each direction, which understates α and the polaron's mass where it flattens further out. Where it doesn't reach the phonons' energy, the parabola is fitted where it comes nearest to that, and is rough. In the coupling, a split-off band counts by its Boltzmann factor at 300 K, or is left out if it's over 0.04 eV away and flat in some direction. A polaron's mass is the conductivity mass times the factor that Feynman's whole solution gives for the ellipsoid that best fits its band.", "The remaining notes are on the crystal's structure and ground state.", "Without spin–orbit coupling, a wide gap in r²SCAN of an oxide of Bi is typically within about 10% of the measured edge of absorption."]}, "run_times": {"this_property": ["r²SCAN DFPT Γ-point phonons, permittivity and Born charges with their ground state (24 atoms, 24 k-points, further k-points of its own for the field's response): 71 s on 16 vCPUs (AMD EPYC).", "r²SCAN single point with band energies, 2 runs (24 atoms, 24 k-points, bands at 56 k-points): 16 to 18 s each on 16 vCPUs (AMD EPYC).", "r²SCAN single point with band energies (24 atoms, 24 k-points, bands at 10 k-points): 40 s on 4 vCPUs (Intel Xeon).", "Together these used 31 vCPU-minutes."]}}